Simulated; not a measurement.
{"property": "XPS core-level shifts at a defect", "host": "germanium", "formula": "Ge", "space_group": "Fd-3m", "defect": "an interstitial Ge", "symbol": "Ge_i(+2)", "charge": 2, "series": ["Core-level shifts of the host's atoms around native defects in germanium"], "method": "Every value is calculated by DFT, and not measured, in the plane-wave PAW program VASP 6.6.1. The cell has 216 sites, on the measured lattice (at 298 K, doi:10.1107/S0021889875010965), with one mean-value k-point, a cutoff of 410 eV, a finer grid for the density than usual and the PAW files Ge_GW. The Ge that gets a hole has Ge_d_GW instead, whose d shell is in the valence, both with the hole and without, but not in the relaxation or the table of atoms. The start is the lowest state of this charge in an earlier search of many sites, shapes and spins, in r²SCAN and HSE06. Its relaxation is in the meta-GGA r²SCAN, as a closed shell. That state's bonds, charges and core levels are used to choose at most three atoms, within 5.5 Å of the defect. On that structure, r²SCAN, the screened hybrid HSE06 and the GGA PBEsol give each one's binding energy as the difference of two total energies (ΔSCF), without and with a whole core hole. Its electron leaves the cell, the valence electrons relax, and the atoms and the other core electrons are held. The hole has no spin, and there is no spin–orbit coupling. Such an energy holds a constant of the PAW file, so only its shift is given, from a reference in the same supercell. Our own code aligns each cell with the perfect one by its far atoms' core levels, and takes out the potential of a charged defect's images, as Kumagai and Oba's point charges (Phys. Rev. B 89, 195205) in the crystal's calculated static permittivity. Bader charges are from critic2, with the smooth valence density summed in the whole density's basins, so they can differ from all-electron ones. The warm-ups start from neutral atoms' density, which in a charged cell draws a harmless warning from VASP's mixer (BRMIX).", "definitions": "A positive shift is to a higher binding energy. It's that between two peaks of one sample, with one Fermi level, in the limit of few defects. A defect that moves the Fermi level also moves all the peaks together, which isn't counted. A charged defect's own potential is counted, with no screening by free carriers or by a nearby defect of the other sign. The initial-state part is from the Kohn–Sham core level in the ground state, and the screening part is the rest, which is negative where the electrons screen the hole better than at the reference. The final state is the one that an SCF with a closed shell reached, and there are no satellites, widths or intensities. Few atoms lie beside a dilute defect, so a shift doesn't show that its peak could be seen. A small v is a vacancy.", "lab_check": "This method missed its lab check, whose mark was a mean miss of 25%. On 36 shifts of a host's atom with one or two known bonds changed, r²SCAN's mean miss was 0.63 eV, or 56% of the measured shifts' mean size (59% in HSE06 and 52% in PBEsol). Of the 34 that were measured at 0.3 eV or more, it gave 33 the right sign and 1 almost no shift, but it gave the smaller shift of Si–H in silicon the wrong sign. All are lines of O, C, Si, Ge or As, so no metal's line was checked, and none was measured at a lone defect in a bulk crystal. They are of the same bond at a surface, at an interface or in a film, where its strain, screening and charge differ. Our shift was too large in 13 of the 14 where our defect was charged (mostly O–H), and too small in 15 of the 22 where it was neutral. On 6 shifts between two forms of a guest, mostly in heavily doped or implanted samples, r²SCAN's mean miss was 2.55 eV (89%), with every sign right. Most of that miss is from two shifts in SiO₂ between forms of opposite charge, which it made about 2.5 times too large.", "known_error": "In our tests in r²SCAN, a cell about twice as large moved 35 shifts at 16 charged defects by a mean 0.02 eV (1.5% of their mean size) and at most 0.08, and 12 shifts at 6 neutral ones by a mean 0.04 eV (6%) and at most 0.15, at a deep defect in silicon. A cutoff of 600 eV with harder PAW files for the light elements moved 20 shifts by a mean 0.01 eV (0.7%). Like atoms' core levels in the perfect cells differ by up to 0.04 eV, and mostly by under 0.01, so a shift of under 0.1 eV means little. Searching 47 defects again, with three times the random moves, found a state that was over 0.1 eV lower at 5 of their 154 stable charges (3%), all in oxides.", "notes": ["With one k-point, atoms that should be alike beside a deep defect in silicon can differ in their places and shifts, and the most shifted of them is the one given. This host's narrow gap probably gives it the same error."], "lines": [{"line": "Ge 2p", "atom": "Ge1", "which": "part of the defect itself, on no site of Ge's own or sharing one", "neighbours_in_r²SCAN": "10 Ge at 2.60 to 2.91 Å", "Bader_charge_in_r²SCAN_e": 0.3, "against": "the line of Ge in the perfect crystal", "note": "With the hole the lowest empty level lies only 0.10 eV in PBEsol above the highest filled one, at this k-point. So some charge may have fallen towards that hole, or another final state may lie close by, and this shift is less sure.", "shift_eV": {"r²SCAN": 1.27, "HSE06": 1.43, "PBEsol": 1.13}, "agreement_between_methods": "The three methods agree on the sign. They span 0.30 eV, or 23% of their mean size.", "parts_in_r²SCAN_eV": {"initial_state": 1.27, "screening": 0.0}, "alignment_and_images_included_in_r²SCAN_eV": 0.33, "reference_sites_in_r²SCAN": [{"neighbours": "4 Ge at 2.45 Å", "Bader_charge_e": 0.0}]}], "structure_in_r²SCAN": {"shape": "One Ge lies between the sites, with 10 Ge at 2.60 to 2.91 Å.", "largest_force_eV_per_Å": 0.03, "triplet_above_the_closed_shell_at_this_structure_and_k_point_eV": 0.65, "nearest_and_most_shifted_atoms": {"columns": "atom, x, y and z (Å from the defect's middle), Bader charge (e), and initial-state shift (eV; Ge 2p) from its own site in the perfect crystal, or for one of the defect's own atoms from its reference. The initial-state shifts of Ge are rough here, with the d shell frozen, which has moved them by up to 0.6 eV, or more than their size", "rows": ["Ge1 0.000 0.000 0.000 +0.30 +1.19", "Ge2 1.501 -1.500 -1.501 -0.04 +0.73", "Ge3 -1.501 1.502 -1.501 -0.04 +0.73", "Ge4 1.501 1.504 1.500 -0.04 +0.73", "Ge5 -1.511 -1.508 1.507 -0.05 +0.74", "Ge6 -0.004 -0.001 2.905 -0.03 +0.65", "Ge7 -0.004 -2.906 0.001 -0.03 +0.65", "Ge8 -2.907 -0.001 0.001 -0.03 +0.65", "Ge9 2.908 0.004 -0.003 -0.03 +0.65", "Ge10 0.001 0.003 -2.908 -0.03 +0.65", "Ge11 0.001 2.910 -0.003 -0.03 +0.65", "Ge12 1.437 -1.435 4.270 +0.01 +0.38", "Ge13 1.437 -4.269 1.436 +0.01 +0.38", "Ge14 4.271 -1.436 1.437 +0.01 +0.38", "Ge15 -1.439 1.441 4.269 +0.01 +0.38", "Ge16 -1.439 -4.270 -1.440 +0.01 +0.38"]}, "primitive_cell_Å": ["0.0000 2.8289 -2.8289", "-2.8285 -2.8288 0.0000", "0.0000 2.8289 2.8289"], "supercell_matrix": [[3, 6, 3], [3, 0, 3], [3, 0, -3]], "nearest_image_Å": 17}, "run_times": ["r²SCAN relaxation in VASP, with core levels and a triplet's single point (217 atoms): 1,199 s on 16 vCPUs (AMD EPYC).", "r²SCAN relaxation of the perfect cell in VASP, with core levels (216 atoms): 403 s on 16 vCPUs (AMD EPYC).", "r²SCAN single point in VASP, and its Bader charges in critic2, 2 runs (216 to 217 atoms): 897 to 1,262 s each on 16 vCPUs (AMD EPYC).", "r²SCAN single points without a core hole and with each, in VASP, from a semilocal warm-up, 2 runs (216 to 217 atoms): 940 to 1,184 s each on 16 vCPUs (AMD EPYC).", "HSE06 single point without a core hole, in VASP, from a semilocal warm-up, 3 runs (216 to 217 atoms): 1,335 to 2,635 s each on 16 vCPUs (AMD EPYC, Intel Xeon).", "HSE06 single point with a core hole, in VASP, from a semilocal warm-up, 2 runs (216 to 217 atoms): 1,889 to 1,995 s each on 16 vCPUs (AMD EPYC).", "PBEsol single points without a core hole and with each, in VASP, from a semilocal warm-up, 2 runs (216 to 217 atoms): 379 to 534 s each on 16 vCPUs (AMD EPYC).", "PBEsol single point without a core hole, in VASP, from a semilocal warm-up (216 atoms): 180 s on 16 vCPUs (AMD EPYC)."]}